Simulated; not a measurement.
{"formula": "MgCo6As4", "space_group": "P-6m2", "property": "relaxed structure and formation energy", "method": {"name": "r²SCAN", "program": "dft", "known_error": "On magnetic metals in our tests, it missed measured formation enthalpies by 0.08 eV per atom and volumes by 2% on average. Its competing phases and elements may have used any of our builds. Put on one zero, their energies agreed within 0.13 meV per atom in nine of ten, but about one magnetic run in fifty ended in another state."}, "notes": ["A learned potential took the relaxation's first steps, and DFT finished it. No distortion of lower symmetry was looked for, except any that an order of spins or orbitals brings, so the crystal may be unstable against one.", "The hull is built from a list of measured and predicted phases of these elements, in the same method. Most of those were relaxed by a learned potential and then loosely by DFT, which in a few left the potential's cell as it was.", "In our tests the cohesive energies of 22 transition metals missed by 0.4 eV per atom on average, and a compound carries its elements' errors in proportion.", "The states at the Fermi level are averaged over about 0.1 eV.", "A label such as Co1 counts that element's sites, in the structure's order.", "Our list of phases has no other structure of this formula, so none was compared.", "r²SCAN puts the magnetic metals Cr, Fe and Co too low in energy beside many of their compounds, so one that has been made can seem unstable, most of all where that element is among its competing phases. In our tests, the formation energies of CoSb, Co₂P, Zr₂Co, HfCo₂, FeGe, FeSi and Cr₃Si lay about 0.1 to 0.2 eV per atom above measured ones, but those of Pt's alloys with Cr or Fe (CrPt₃, FePt, FePt₃ and Fe₃Pt) lay about as far below.", "r²SCAN can give a metal moments that are too large, or that the real one lacks, and can choose the wrong order."], "values": {"formation_energy_eV_per_atom": -0.179, "energy_above_hull_meV_per_atom": 67, "cohesive_energy_eV_per_atom": 3.96, "band_gap_eV": 0.0, "states_at_fermi_level_per_eV_per_atom": 0.31, "unenhanced_sommerfeld_coefficient_mJ_per_K2_per_mol_of_atoms": 0.73, "density_g_per_cm3": 7.97, "volume_Å3_per_atom": 12.84, "magnetic_order": "antiferromagnetic", "kind_of_order_is_decided_in_this_method": true, "net_moment_μB_per_formula_unit": 0.0, "dimensions_of_bonding": 3, "is_polar": false, "nearest_neighbours_Å": {"Co–As": 2.28, "Mg–As": 2.78}, "neighbours": {"Mg": "6 As at 2.78 Å and 6 Co at 2.96 Å [MgAs₆ trigonal prism]", "Co1": "5 As (1 at 2.39 and 4 at 2.43 Å) and 6 Co (2 at 2.67 and 4 at 2.74 Å)", "Co2": "4 As (2 at 2.28 and 2 at 2.35 Å), 6 Co (2 at 2.69 and 4 at 2.74 Å) and 2 Mg at 2.96 Å [CoAs₄ tetrahedron, angles 97 to 112°]", "As1": "9 Co (6 at 2.35 and 3 at 2.39 Å)", "As2": "6 Co (2 at 2.28 and 4 at 2.43 Å) and 2 Mg at 2.78 Å"}, "shortest_distances_of_other_pairs_Å": {"Mg–Mg": 3.51}, "lowest_mixture_of_other_formulas": [{"formula": "CoAs2", "space_group": "P2_1/c", "share_of_atoms": 0.455, "formation_energy_eV_per_atom": -0.277, "structure_is_from": "the Materials Project"}, {"formula": "Co", "share_of_atoms": 0.394}, {"formula": "Mg3As2", "space_group": "Ia-3", "share_of_atoms": 0.151, "formation_energy_eV_per_atom": -0.794, "structure_is_from": "the Materials Project"}], "energy_above_that_mixture_meV_per_atom": 67}, "structure": {"cell": {"a": 6.817, "c": 3.51}, "sites": [["Mg", "1a", 0, 0, 0], ["Co", "3j", 0.5359, 0.4641, 0], ["Co", "3k", 0.2016, 0.7984, 0.5], ["As", "1c", "1/3", "2/3", 0], ["As", "3k", 0.8176, 0.1824, 0.5]], "relaxed_in": "r²SCAN", "before_relaxation": {"source": "a calculated one, made by putting other elements into a structure from the Materials Project or the Crystallography Open Database and relaxing it with the learned potential PET-OMat", "space_group": "P-6m2", "cell": {"a": 6.856, "c": 3.502}, "sites": [["Mg", "1a", 0, 0, 0], ["Co", "3j", 0.5347, 0.4653, 0], ["Co", "3k", 0.1993, 0.8007, 0.5], ["As", "1c", "1/3", "2/3", 0], ["As", "3k", 0.8143, 0.1857, 0.5]]}}, "notes_on_the_results": {"notes": ["Through its 6 As, Mg shares faces with 2 Mg, edges with 12 Co, and corners with 12 Co. Through its 5 As, Co1 shares edges with 2 Mg and 8 Co, and corners with 4 Mg and 12 Co (Co–As–Co 120 to 132°). Through its 4 As, Co2 shares edges with 2 Mg and 6 Co, and corners with 14 Co (Co–As–Co 97 to 141°).", "The formation energy is relative to hcp Mg, ferromagnetic fcc Co (lower in r²SCAN than its usual form) and black As (not its usual form).", "The relaxed crystal is itself among the listed phases, one built by analogy with a form of MgCo₆P₄."]}, "run_times": {"relaxation_and_ground_state": ["The learned potential PET-OMat, first guess at the structure, which DFT may not use (11 atoms): 7 s on 4 vCPUs (Intel Xeon).", "r²SCAN single point, 4 runs (11 atoms): from 15 s (396 k-points, light settings) to 31 s (432 k-points, spin-polarised, light settings) on 4 vCPUs (AMD EPYC), summing to 93 s.", "r²SCAN single point, 15 runs (spin-polarised): from 15 s (11 atoms, 396 k-points, light settings) to 57 s (22 atoms, 216 k-points, light settings) on 16 vCPUs, summing to 7.3 min.", "r²SCAN relaxation, 2 runs (spin-polarised, 6 steps): 22 s (11 atoms, 396 k-points) and 66 s (22 atoms, 128 k-points) on 16 vCPUs (AMD EPYC).", "r²SCAN single point (11 atoms, 396 k-points, spin-polarised, light settings): 2.5 min on 4 vCPUs (AMD EPYC).", "r²SCAN single point (11 atoms, 396 k-points, spin-polarised, light settings): 1.7 min on 16 vCPUs (AMD EPYC).", "r²SCAN single point with band energies (22 atoms, 448 k-points, bands at 167 k-points, spin-polarised): 1.9 min on 16 vCPUs (AMD EPYC).", "Together these used 3.6 vCPU-hours."]}}